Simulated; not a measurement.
{"formula": "Hf5In2", "space_group": "C2/m", "property": "orbital make-up of the electronic states", "method": {"name": "r²SCAN, with Löwdin's projections of the states", "program": "our DFT code", "known_error": "In our tests on 61 crystals, our DFT code and VASP agreed within 0.05 eV on a centre and 1 point on a share nine times in ten, but another choice of orbitals often changes a share by 10 to 60% of itself, and typically moves a centre by 0.1 eV, or by 0.3 for an early metal's d and 0.7 for a metal's p."}, "notes": ["Our DFT code projects the states on free atoms' orbitals, made orthogonal by Löwdin's method, and our own script averages over energy, so counts and shares are approximate.", "A shell's centre is the mean energy of the middle 80% of its filled states, over all its element's atoms, and its marks are the means around their 10% and 90% points. Its count includes its share of the bonds, so a formally empty shell has one too.", "Energies are from the Fermi level, and states are counted down to −17 eV. A shell may have gaps between its marks, so its centre is a mean and needn't be a level. Weight in a distant band can pull a mark far out, and the centre too.", "Densities of states are of both spins, and are converged to about 5%, except beside narrow peaks and in dips. Those at the Fermi level are averaged over about 0.1 eV, so beside a steep edge they take in its tail.", "The rest of the states lies in shells that aren't named, such as most elements' outer s, or in no orbital, as between the atoms. Most metals' empty p shells aren't projected on, so their neighbours' counts and shares take in part of that weight.", "These states are calculated without spin–orbit coupling, which would split Hf 5d and In 5p."], "values": {"filled_shells": {"Hf 5d": {"electrons_per_atom": 3.0, "centre_eV": -1.66, "lower_mark_eV": -4.1, "upper_mark_eV": -0.3}, "In 5s": {"electrons_per_atom": 1.1, "centre_eV": -6.22, "lower_mark_eV": -8.4, "upper_mark_eV": -2.8}, "In 5p": {"electrons_per_atom": 2.4, "centre_eV": -2.84, "lower_mark_eV": -6.3, "upper_mark_eV": -0.7}}, "states_at_the_fermi_level_per_eV_per_atom": 0.83, "mean_states_per_eV_per_atom_in_ranges_from_the_fermi_level": {"−1.5 to 0 eV": 0.91, "−0.3 to 0 eV": 0.86, "0 to 0.3 eV": 0.93, "0 to 1.5 eV": 0.79}, "shares_at_the_fermi_level_percent": {"Hf 5d": 84, "In 5p": 9, "In 5s": 1, "the rest": 7}, "states_at_the_fermi_level_per_eV_per_atom_of_its_element": {"Hf 5d": 0.98, "In 5s": 0.032, "In 5p": 0.25}}, "structure": {"cell": {"a": 13.511, "b": 3.157, "c": 7.745, "beta": 111.16}, "sites": [["Hf", "2a", 0, 0, 0], ["Hf", "4i", 0.145, 0, 0.43], ["Hf", "4i", 0.2813, 0, 0.8467], ["In", "4i", 0.4277, 0, 0.2753]], "relaxed_in": "r²SCAN", "starting_structure": "a calculated one from the Alexandria database"}, "ground_state": {"method": "r²SCAN", "program": "our DFT code", "energy_above_hull_meV_per_atom": 49, "magnetic_order": "none"}, "notes_on_the_results": {"notes": ["Within 1.5 eV of the Fermi level the density of states, per eV and atom and averaged over about 0.1 eV, is highest (1.11) at −1.45 eV. It stays above half of that from −2.43 to +0.68 eV, which reaches beyond those 1.5 eV. Within 1.5 eV of the Fermi level it is lowest (0.55) at +0.70 eV."]}, "run_times": {"this_property": ["Our DFT code, r²SCAN single point with density of states (7 atoms, 720 k-points, 3,969-point k-mesh for the density of states): 73 s on 16 vCPUs (AMD EPYC)."]}}